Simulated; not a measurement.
{"formula": "Rb3Hg2Cl7", "space_group": "I4/mmm", "property": "relaxed structure and formation energy", "method": {"name": "r²SCAN+rVV10", "program": "dft"}, "notes": ["A learned potential took the relaxation's first steps, and DFT finished it. No distortion of lower symmetry was looked for, except any that an order of spins or orbitals brings, so the crystal may be unstable against one.", "The values with spin–orbit coupling rest on a further run, with no atom moved. All the others leave it out.", "The hull is built from a list of measured and predicted phases of these elements, in the same method. Most of those were relaxed by a learned potential and then loosely by DFT, which in a few left the potential's cell as it was.", "A label such as Rb1 counts that element's sites, in the structure's order.", "The formation energy is relative to bcc Rb, solid Hg and Cl₂ molecules.", "Our list of phases has no other structure of this formula, so none was compared."], "caution": "Some of these results are doubtful; see the notes after them.", "values": {"formation_energy_eV_per_atom": -1.584, "energy_above_hull_meV_per_atom": 28, "cohesive_energy_eV_per_atom": 2.68, "band_gap_eV": 0.93, "gap_is_direct": false, "least_direct_gap_eV": 2.22, "density_g_per_cm3": 4.13, "volume_Å3_per_atom": 30.33, "magnetic_order": "none", "formation_energy_with_spin_orbit_eV_per_atom": -1.579, "band_gap_with_spin_orbit_eV": 0.87, "least_direct_gap_with_spin_orbit_eV": 2.17, "dimensions_of_bonding": 3, "is_polar": false, "nearest_neighbours_Å": {"Hg–Cl": 2.57, "Rb–Cl": 3.22}, "neighbours": {"Rb1": "12 Cl (8 at 3.62 and 4 at 3.73 Å) [RbCl₁₂ cuboctahedron]", "Rb2": "9 Cl (1 at 3.22, 4 at 3.41 and 4 at 3.77 Å)", "Hg": "6 Cl (1 at 2.57, 4 at 2.64 and 1 at 2.66 Å) [HgCl₆ octahedron, angles 86 to 94°]", "Cl1": "2 Hg at 2.66 Å (180° apart) and 4 Rb at 3.73 Å", "Cl2": "1 Hg at 2.57 Å and 5 Rb (1 at 3.22 and 4 at 3.77 Å)", "Cl3": "2 Hg at 2.64 Å (172° apart) and 4 Rb (2 at 3.41 and 2 at 3.62 Å)"}, "lowest_mixture_of_other_formulas": [{"formula": "RbHgCl3", "space_group": "Pnma", "share_of_atoms": 0.694, "formation_energy_eV_per_atom": -1.474, "structure_is_by_analogy": true}, {"formula": "Rb4HgCl6", "space_group": "R-3c", "share_of_atoms": 0.306, "formation_energy_eV_per_atom": -1.927, "structure_is_by_analogy": true}], "energy_above_that_mixture_meV_per_atom": 28}, "structure": {"cell": {"a": 5.272, "c": 26.189}, "sites": [["Rb", "2a", 0, 0, 0], ["Rb", "4e", 0, 0, 0.1774], ["Hg", "4e", 0, 0, 0.3984], ["Cl", "2b", 0, 0, 0.5], ["Cl", "4e", 0, 0, 0.3003], ["Cl", "8g", 0, 0.5, 0.0947]], "relaxed_in": "r²SCAN+rVV10", "before_relaxation": {"source": "a calculated one from the Alexandria database", "space_group": "I4/mmm", "cell": {"a": 5.417, "c": 26.646}, "sites": [["Rb", "2a", 0, 0, 0], ["Rb", "4e", 0, 0, 0.1776], ["Hg", "4e", 0, 0, 0.3989], ["Cl", "2b", 0, 0, 0.5], ["Cl", "4e", 0, 0, 0.3014], ["Cl", "8g", 0, 0.5, 0.0957]]}}, "notes_on_the_results": {"notes": ["Through its 6 Cl, Hg shares corners with 5 Hg (Hg–Cl–Hg 172 to 180°). That count leaves out Rb.", "The relaxed crystal is itself among the listed phases, one from Alexandria.", "No moments survive from a start with parallel spins.", "The band gap is indirect, from the zone-boundary point k = (0.5, 0.5, 0) to Γ. The least direct gap lies at Γ. Here k is in the reciprocal axes of the conventional cell.", "At its size, the gap in r²SCAN+rVV10 is typically 20 to 40% too narrow, by our tests, and can be under half the real one."], "on_the_method": {"known_error": "On compounds with a large volume per atom in our tests, it missed measured formation enthalpies by 0.06 eV per atom and volumes by 1.7% on average. Its competing phases and elements may have used any of our builds. Put on one zero, their energies agreed within 0.13 meV per atom in nine of ten, but about one magnetic run in fifty ended in another state."}}, "run_times": {"relaxation_and_ground_state": ["The learned potential PET-MAD, first guess at the structure, which DFT may not use (12 atoms): 16 s on 4 vCPUs (Intel Xeon).", "r²SCAN+rVV10 single point, 3 runs (12 atoms): from 11 s (49 k-points) to 14 s (100 k-points) on 4 vCPUs (Intel Xeon), summing to 38 s.", "r²SCAN+rVV10 relaxation (12 atoms, 25 k-points, 6 steps): 15 s on 4 vCPUs (Intel Xeon).", "r²SCAN+rVV10 single point with band energies (12 atoms, 72 k-points, bands at 56 k-points): 6 s on 16 vCPUs (AMD EPYC).", "r²SCAN+rVV10 single point with band energies (12 atoms, 72 k-points, bands at 16 k-points): 16 s on 4 vCPUs (Intel Xeon).", "r²SCAN+rVV10+SOC single point with band energies (12 atoms, 49 k-points, bands at 7 k-points): 14 s on 16 vCPUs (Intel Xeon).", "Together these used 11 vCPU-minutes."]}}